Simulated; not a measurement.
{"formula": "Sr2AsH", "space_group": "P2_1/c", "property": "Bader charges", "method": {"name": "r²SCAN+rVV10, with Bader's analysis of the density", "program": "our DFT code", "known_error": "In our tests on over 100 crystals, our DFT code's and VASP's mean charges of an element differed by 0.01 e in the median, and by about 0.3 e at most, in perchlorates, where our DFT code's match a calculation with all the electrons."}, "notes": ["A Bader charge is not an oxidation state: in a salt it's usually smaller, and in an alloy it also counts how the atoms share the space.", "Our own script averages the atoms' charges, and gives any maximum of the density on a bond between two like atoms of a non-metal or metalloid to those atoms.", "The remaining notes are on the crystal's structure and ground state.", "The gap in r²SCAN+rVV10 is typically 20 to 30% too narrow, by our tests."], "values": {"mean_charges_e": {"Sr": 1.41, "As": -2.03, "H": -0.79}, "mean_basin_volumes_Å3": {"Sr": 20.9, "As": 45.9, "H": 15.3}}, "structure": {"cell": {"a": 7.348, "b": 8.028, "c": 7.164, "beta": 103.19}, "sites": [["Sr", "4e", 0.0716, 0.1221, 0.263], ["Sr", "4e", 0.4145, 0.7401, 0.4844], ["As", "4e", 0.2988, 0.061, 0.69], ["H", "4e", 0.1379, 0.6545, 0.6307]], "relaxed_in": "r²SCAN+rVV10", "starting_structure": "a calculated one from the Alexandria database"}, "ground_state": {"method": "r²SCAN+rVV10", "program": "our DFT code", "energy_above_hull_meV_per_atom": 16, "magnetic_order": "none"}, "run_times": {"this_property": ["Our DFT code, r²SCAN+rVV10 single point with Bader charges (16 atoms, 90 k-points): 14 s on 16 vCPUs (AMD EPYC)."]}}